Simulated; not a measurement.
{"formula": "Ca2Zn2GeSi", "space_group": "P-6m2", "property": "Bader charges", "method": {"name": "r²SCAN, with Bader's analysis of the density", "program": "our DFT code", "known_error": "In our tests on over 100 crystals, our DFT code's and VASP's mean charges of an element differed by 0.01 e in the median, and by about 0.3 e at most, in perchlorates, where our DFT code's match a calculation with all the electrons."}, "notes": ["Sites are numbered by element in the order of the structure's list, and are given only where an element's atoms differ by 0.05 e or more.", "A Bader charge is not an oxidation state: in a salt it's usually smaller, and in an alloy it also counts how the atoms share the space.", "Our own script averages the atoms' charges, and gives any maximum of the density on a bond between two like atoms of a non-metal or metalloid to those atoms.", "Electrons between the atoms, as in an electride, count as an atom's unless the density has a maximum there."], "structure": {"cell": {"a": 4.226, "c": 8.272}, "sites": [["Ca", "2g", 0, 0, 0.249], ["Zn", "1c", "1/3", "2/3", 0], ["Zn", "1f", "2/3", "1/3", 0.5], ["Ge", "1d", "1/3", "2/3", 0.5], ["Si", "1e", "2/3", "1/3", 0]], "relaxed_in": "r²SCAN", "starting_structure": "a calculated one from the Open Quantum Materials Database"}, "values": {"mean_charges_e": {"Ca": 1.41, "Zn": -0.17, "Ge": -1.28, "Si": -1.21}, "charges_of_unlike_sites_e": {"Zn1": -0.22, "Zn2": -0.12}, "mean_basin_volumes_Å3": {"Ca": 14.3, "Zn": 19.6, "Ge": 30.3, "Si": 29.7}}, "ground_state": {"method": "r²SCAN", "program": "our DFT code", "energy_above_hull_meV_per_atom": 1, "magnetic_order": "none"}, "run_times": {"this_property": ["Our DFT code, r²SCAN single point with Bader charges (6 atoms, 864 k-points): 17 s on 4 vCPUs (AMD EPYC)."]}}